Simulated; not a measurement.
{"conductor": "RuAl (CsCl type)", "boundary": "Σ15 (5-12)[11-2] symmetric tilt boundary", "disorientation_deg": 48.2, "series": ["The resistance of grain boundaries in RuAl (CsCl type): symmetric tilt about [11-2]", "The resistance of the Σ15 (5-12)[11-2] symmetric tilt boundary in cubic conductors"], "method": "Landauer transmission at zero bias between two semi-infinite perfect crystals, from plane-wave PAW DFT in our DFT code, in r²SCAN, PBEsol and LAK (the meta-GGA of Lebeda, Aschebrock and Kümmel), all on one structure. The junction's potential comes from a slab of 180 atoms, with about 15 Å or more of each crystal, k-points that span 38 Å or more, a Gaussian smearing of 0.1 eV and no search for lower electronic states. The program then solved that slab again with Fermi–Dirac occupations at 300 K, on k-points that it chose for an error of 1% in the resistance (130 inequivalent ones in r²SCAN, where the table of runs counts the first run's). Each crystal's potential comes from a bulk run of its own. The plane waves fade out smoothly around 450 eV in r²SCAN, 360 eV in PBEsol and 570 eV in LAK. The conductance per area, G, is averaged over the electrons' energies at 300 K, with the atoms at rest, and is summed over 470 inequivalent k-points in r²SCAN, which the program refined. With G₁ and G₂ the perfect crystals' ballistic conductances, the specific resistance is 1/G − (1/G₁ + 1/G₂)/2, a formula that takes the arriving electrons' directions to be randomised. 1 fΩ m² is 10⁻¹⁵ Ω m².", "structure_found_by": "The clean boundary is flat, ordered and at 0 K. 448 trials on interatomic potentials, ranked by the learned potential PET-MAD, proposed its forms, at the crystal's own composition. r²SCAN relaxed the best in a periodic bicrystal, whose boundaries are about 12 Å apart, and this is the lowest that ended soundly, or the simplest that ties with it. It was then set between two perfect crystals at r²SCAN's lattice, which were held at the offset of that bicrystal's grains, and r²SCAN relaxed the 19 Å between them again, in a slab with about 7 Å or more of each.", "tests": "On 15 ordered grain boundaries in 11 conductors, 25 Å of each crystal in the slab changed the resistance by at most 0.5%. Relaxing a region about 10 Å thicker around each of those boundaries changed its resistance by at most 2%. As a second code, SIESTA with TBtrans repeated 200 of our smaller ordered boundaries in PBEsol, on the same structures and by the same formula. Of those, 95 had a guest, and 183 were drawn at random. It gave no result on 2 more. Our DFT code's whole resistance differed from SIESTA's by a median 1.3%, and by at most 20%.", "lab_check": "We found no usable measurement of the resistance of a boundary or fault in such a compound. On elemental metals' clean boundaries this method missed its lab check, as in earlier studies, since real polycrystals resisted up to several times as much.", "results": {"r²SCAN": {"specific_resistance_fOhm_m2": 0.944, "conductance_per_fOhm_m2": 0.5897, "perfect_crystal's_ballistic_conductance_per_fOhm_m2": 1.33, "percent_of_channels_reflected": 55.6, "program's_estimate_of_the_k_sum's_error_in_the_conductance_percent": 0.8}, "PBEsol": {"specific_resistance_fOhm_m2": 0.909, "conductance_per_fOhm_m2": 0.6023, "perfect_crystal's_ballistic_conductance_per_fOhm_m2": 1.33, "percent_of_channels_reflected": 54.8, "program's_estimate_of_the_k_sum's_error_in_the_conductance_percent": 0.8}, "LAK": {"specific_resistance_fOhm_m2": 0.994, "conductance_per_fOhm_m2": 0.572, "perfect_crystal's_ballistic_conductance_per_fOhm_m2": 1.33, "percent_of_channels_reflected": 56.8, "program's_estimate_of_the_k_sum's_error_in_the_conductance_percent": 0.8}}, "range_across_methods_as_percent_of_their_mean": 8.9, "resistivity_that_one_such_boundary_across_a_line_every_10_nm_would_add_uOhm_cm": {"r²SCAN": 9.44, "PBEsol": 9.09, "LAK": 9.94}, "copper_calculated_likewise": {"boundary": "Σ5 (210)[001] symmetric tilt boundary", "specific_resistance_fOhm_m2": {"r²SCAN": 0.142, "PBEsol": 0.14, "LAK": 0.146}, "this_boundary's_over_that": {"r²SCAN": 6.6, "PBEsol": 6.5, "LAK": 6.8}}, "the_boundary": {"about": "In r²SCAN, for the clean boundary in the periodic bicrystal. A bond joins unlike atoms within 3.23 Å. An atom is disturbed if its neighbours lie, as a root mean square, over a tenth of the shortest bond from their places in either grain.", "lattice_constants_A": [2.983, 2.983, 2.983], "energy_J_m2": 1.732, "excess_volume_A3_per_A2": 0.31, "repeat's_area_A2": 48.7, "the_boundary's_plane_is": "a mirror", "disturbed_atoms_per_nm2": 32.8, "net_bonds_missing_per_nm2": 12.3, "shortest_distances_A": {"bicrystal": {"Al–Al": 2.51, "Al–Ru": 2.41, "Ru–Ru": 2.3}, "bulk": {"Al–Al": 2.98, "Al–Ru": 2.58, "Ru–Ru": 2.98}}}, "its_electrons": {"method": "r²SCAN", "percent_reflected_at_0.15_eV_below_the_Fermi_level_at_it_and_0.15_eV_above": [54, 56, 57]}, "structure": {"repeat_in_the_plane_A": [[7.3069, 0.0, 0.0], [0.0, 6.6703, 0.0]], "lower_crystal": {"fills_the_heights_below_A": 2.879, "vectors_A": [[0.0, 6.6703, 0.0], [-7.3069, 0.0, 0.0], [-1.2178, -2.6681, 0.5446]], "atoms_A": [["Ru", 4.262, 1.334, 5.875], ["Al", 4.262, 3.335, 7.509]]}, "atoms_between_A": [["Al", 6.699, 4.668, 3.153], ["Ru", 3.04, 1.333, 3.15], ["Al", 5.478, 2.0, 3.693], ["Ru", 1.826, 5.339, 3.687], ["Al", 4.259, 6.0, 4.25], ["Ru", 0.607, 2.664, 4.246], ["Al", 3.051, 3.345, 4.77], ["Ru", 6.698, 0.005, 4.785], ["Al", 1.824, 0.651, 5.343], ["Ru", 5.482, 3.995, 5.333], ["Al", 0.612, 4.684, 5.864], ["Ru", 4.265, 1.342, 5.874], ["Ru", 3.046, 5.324, 6.435], ["Al", 6.696, 1.989, 6.434], ["Ru", 1.845, 2.683, 6.931], ["Al", 5.48, 6.019, 6.95], ["Ru", 0.596, 6.656, 7.533], ["Al", 4.253, 3.315, 7.539], ["Al", 3.026, 0.673, 8.027], ["Ru", 6.684, 4.015, 8.032], ["Al", 1.793, 4.643, 8.622], ["Ru", 5.485, 1.318, 8.661], ["Al", 0.651, 2.059, 9.025], ["Ru", 4.243, 5.374, 9.123], ["Al", 6.67, 5.913, 9.739], ["Ru", 3.045, 2.575, 9.757], ["Al", 5.457, 3.449, 10.165], ["Ru", 1.745, 0.068, 10.257], ["Al", 4.244, 0.54, 10.848], ["Ru", 0.565, 3.897, 10.866], ["Al", 2.977, 4.656, 11.043], ["Ru", 6.662, 1.419, 11.147], ["Al", 1.805, 2.022, 12.294], ["Al", 0.516, 5.972, 12.294], ["Ru", 5.319, 5.244, 12.294], ["Ru", 4.249, 2.667, 12.294], ["Ru", 6.662, 1.419, 13.441], ["Al", 2.977, 4.656, 13.546], ["Ru", 0.565, 3.897, 13.722], ["Al", 4.244, 0.54, 13.74], ["Ru", 1.745, 0.068, 14.331], ["Al", 5.457, 3.449, 14.423], ["Ru", 3.045, 2.575, 14.831], ["Al", 6.67, 5.913, 14.849], ["Ru", 4.243, 5.374, 15.466], ["Al", 0.651, 2.059, 15.563], ["Ru", 5.485, 1.318, 15.927], ["Al", 1.793, 4.643, 15.966], ["Ru", 6.684, 4.015, 16.556], ["Al", 3.026, 0.673, 16.562], ["Al", 4.253, 3.315, 17.049], ["Ru", 0.596, 6.656, 17.055], ["Al", 5.48, 6.019, 17.639], ["Ru", 1.845, 2.683, 17.658], ["Al", 6.696, 1.989, 18.155], ["Ru", 3.046, 5.324, 18.153], ["Al", 0.612, 4.684, 18.724], ["Ru", 4.265, 1.342, 18.715], ["Al", 1.824, 0.651, 19.245], ["Ru", 5.482, 3.995, 19.255], ["Al", 3.051, 3.345, 19.818], ["Ru", 6.698, 0.005, 19.803], ["Al", 4.259, 6.0, 20.338], ["Ru", 0.607, 2.664, 20.342], ["Al", 5.478, 2.0, 20.895], ["Ru", 1.826, 5.339, 20.901], ["Al", 6.699, 4.668, 21.435], ["Ru", 3.04, 1.333, 21.438]], "upper_crystal": {"fills_the_heights_above_A": 21.709, "vectors_A": [[0.0, -6.6703, 0.0], [7.3069, 0.0, 0.0], [1.2178, 2.6681, 0.5446]], "atoms_A": [["Ru", 3.045, 5.336, 18.169], ["Al", 3.045, 3.335, 19.803]]}}, "run_times": ["r²SCAN relaxation between two leads, in our DFT code (120 atoms): 18 s on one H200.", "r²SCAN transmission in our DFT code (180 atoms): 319 s on one H200.", "PBEsol transmission in our DFT code (180 atoms): 241 s on one H200.", "LAK transmission in our DFT code (180 atoms): 416 s on one H200."]}